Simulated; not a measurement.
{"defect": "a vacancy of O", "place": "4.4 Å from the electrode's outer plane at interface 1, in the monoclinic ZrO₂", "stack": "monoclinic ZrO₂(010) between TiN(001) electrodes with 5.5 more O per nm²", "series": ["A vacancy of O (4-fold in the interior), in a stack of monoclinic ZrO₂(010) between TiN(001) electrodes with 5.5 more O per nm², by its depth"], "model": "The clean cell has 300 atoms and an area of 108 Å², with sides of 10.7 and 10.8 Å. It repeats the electrode and the oxide with no vacuum, so it's a shorted capacitor with two interfaces, whose outer planes of metal are 22.0 Å apart. The electrode is 5 atomic planes of rock-salt TiN(001). It's strained by +3.3% and −2.3% in the plane, to fit the oxide, which has r²SCAN's lattice. The oxide has 6 O atoms beyond its formula for each interface. From interface 1 to 2, its planes of 8 cations have 14, 16, 16, 16, 16, 16, 16 and 14 O atoms before, between and after them. The learned potential PET-MAD annealed its faces from 2200 K, with springs that kept the electrode whole and the layers from mixing. r²SCAN took the lowest of 3 such stacks, tried 14 local disturbances on it (none of the last round lowered it by over 0.06 eV), and relaxed its atoms and period. It is one model, and a real interface has many structures.", "method": "Plane-wave PAW DFT, with waves that fade out about a cutoff of 510 eV and end at 561, a shifted 2×2×1 k-mesh and 0.2 eV of Gaussian smearing, extrapolated to none. The meta-GGA r²SCAN and the screened hybrid HSE06 each relaxed all the atoms, and the meta-GGA LAK is a single point on r²SCAN's structures. Each functional's last run had a search for lower electronic states, and a free spin unless a note says otherwise. A hybrid gives the oxide the widest gap of these, and is the least suited to the metal. The learned potential PET-MAD relaxed 11 starts at this site. r²SCAN relaxed 1 of the resulting forms and the unrelaxed site, and then the lowest with its ions moved as for a higher and a lower charge. HSE06 began from r²SCAN's lowest, from any near rival of another charge, from the unrelaxed site, and with those moves if a level lay near the Fermi level. Before r²SCAN's lowest form was chosen, another learned potential relaxed 64 distortions of the best so far, which gave no new form to try. The lattice is the clean stack's. Every formation energy includes r²SCAN's step to a 4×4×1 mesh, which is +0.06 eV. The oxide's band edges are its bulk's in the same functional, lined up by the potential at its inner atoms. The cell is neutral, so any charge on the defect comes from the electrodes, whose Fermi level sets it. Every value is for this cell's 9.2 × 10¹³ defects per cm², with no correction to a lone defect. Inside the oxide that density favours smaller charges, lowers a positive defect's levels and raises a negative one's. No value has vibrations or temperature.", "known_errors": "Against 10 measured barriers for electrons, in stacks with stoichiometric interfaces, HSE06 was 1.34 eV off on average (42% of their size), mostly too low. That failed our check, as it did no better between like cases than predicting no change. Against 8 measured barriers for electrons, in stacks with oxidised interfaces, HSE06 was 0.80 eV off on average (25% of their size), mostly too low. That failed our check, as it did no better between like cases than predicting no change. A defect's shift of the barrier had the measured sign in 9 of 9 cases in HSE06, as a median over sites, though 7 of those medians were under 0.1 eV. No formation energy or size of a shift was checked. Where this model's barriers differ from a real gate's, a defect inside the oxide can take another charge there, and its energy differs by about its charge times that. In r²SCAN, doubling the cell's area (at one k-point) lowered the formation energies of charged defects inside the oxide by 0.07 to 0.21 eV in HfO₂ (four cases, averaging 3.5% of their mean size) and by 0.4 to 0.5 eV in SiO₂ (three, 23%). It moved two in amorphous Al₂O₃ by −0.1 and +0.7 eV, the second of which had rebuilt the small cell's glass, and two at an interface by up to 0.06 eV. A harder search, from other random starts, agreed within 0.02 eV in 22 of 23 sampled cases, and lowered one O vacancy in a glass by 1.4 eV (23%). Both used only PET-MAD. Further starts from another learned potential lowered 5 of 50 cases by over 0.1 eV, by a median of 0.4 eV (19%) and up to 4.8, and the method says whether this case had those. No search annealed, so a lower form can still be missed, above all in a glass.", "notes": ["The functionals give it different charges, as the electrode's gain shows, and so different shifts.", "It's only metastable here: a relaxation in which the vacancy hopped or its surroundings rebonded gave a lower formation energy, of about 2.00 eV in HSE06 and about 2.33 eV in r²SCAN."], "conventions": "A formation energy exchanges atoms with O₂ molecules. Edges and peaks count from the Fermi level, and the near atoms' places from the defect, with z rising through the oxide from interface 1 to 2. The barrier runs from the Fermi level to the oxide's conduction edge, and HSE06's is for its own relaxed stack. The bands' shift fades towards a far electrode because the two are shorted. The barrier's shift follows that of the bands back to the nearer interface, and a positive one raises the electrode's effective work function. A peak is one in the density of Kohn–Sham states on the oxide's atoms near the defect, between −5 and +2.8 eV, and isn't a charge transition level. An orbital of both spins that lay wholly on those atoms would count as two states. The energy of moving this site's O atom elsewhere is the vacancy's formation energy plus that of the O in its new place, in a separate cell with r²SCAN's structure, so the two don't interact. A negative scavenging energy means that the electrode's interior would take it. An O that is added at the interface often takes another's site and pushes that one along it or into the oxide, so its energy depends on this model's structure.", "the_site_in_the_clean_stack_in_r²SCAN": [{"atom": "O141", "bonds_angstrom": ["Zr 2.13", "Zr 2.15", "Zr 2.26", "Zr 2.31"], "bader_charge": -1.35}], "formation_energy_eV": {"HSE06": 6.17, "LAK": 6.14, "r²SCAN": 6.17}, "scavenging_energies_eV": {"on an inner site of the electrode's N, which is pushed towards the interface or into it": {"HSE06": 5.25, "LAK": 5.45, "r²SCAN": 5.31}, "in a vacancy of N that the electrode already has": {"HSE06": 1.72, "LAK": 1.41, "r²SCAN": 1.32}}, "moving_its_O_to_the_nearer_interface_eV": {"HSE06": 4.24, "LAK": 4.28, "r²SCAN": 4.24}, "electron_barrier_of_the_clean_interface_eV": {"HSE06": 1.65, "LAK": 1.42, "r²SCAN": 1.39}, "shift_of_that_barrier_eV": {"HSE06": -0.01, "LAK": -0.23, "r²SCAN": -0.24}, "agreement_of_the_functionals": {"formation_energy": "the same sign in all, with a spread of 0.03 eV, or 0% of its mean size", "shift_of_the_barrier": "within 0.02 eV of zero in some, with a spread of 0.23 eV, or 144% of its mean size"}, "relaxed_structure": {"HSE06": {"bonds_angstrom": {"Zr135": {"O293": 2.1, "O127": 2.15, "O151": 2.16, "O145": 2.19, "O139": 2.2, "O123": 2.26}, "Zr155": {"O140": 2.06, "O163": 2.1, "O168": 2.14, "O151": 2.14, "O146": 2.18, "O171": 2.26}, "Zr157": {"O149": 2.05, "O174": 2.05, "O145": 2.09, "O171": 2.13, "O161": 2.15, "O167": 2.22}, "Zr129": {"O290": 2.0, "O137": 2.1, "O291": 2.15, "O125": 2.16, "O146": 2.19, "O123": 2.22}}, "distances_across_the_vacancy_angstrom": {"Zr135–Zr155": {"now": 3.43, "clean": 3.43}, "Zr135–Zr157": {"now": 3.46, "clean": 3.44}, "Zr135–Zr129": {"now": 3.48, "clean": 3.47}, "Zr155–Zr129": {"now": 3.52, "clean": 3.49}, "Zr155–Zr157": {"now": 3.53, "clean": 3.51}, "Zr157–Zr129": {"now": 4.29, "clean": 4.23}}, "largest_move_of_a_host_atom_angstrom": {"within 5 Å": 0.08, "beyond": 0.02}, "near_atoms_angstrom": {"Zr135": [-1.25, -1.18, -1.26], "Zr155": [1.25, -1.37, 1.08], "Zr157": [-1.46, 0.84, 1.54], "Zr129": [1.5, 0.93, -1.58], "O123": [0.84, -1.13, -2.11], "O151": [-0.21, -2.55, 0.05], "O145": [-2.61, -0.02, 0.02], "O146": [2.63, -0.08, 0.0], "O171": [-0.21, -0.54, 2.59], "O149": [-1.24, 2.43, 0.27], "O290": [-0.19, 1.35, -2.57], "O137": [1.45, 2.57, -0.27], "O161": [0.23, 1.94, 2.3], "O140": [2.35, -2.61, -0.15], "O168": [2.48, -0.46, 2.57], "O293": [-2.61, -0.28, -2.58], "O139": [-2.81, -2.41, -0.31], "O167": [-2.9, -0.51, 2.56], "O127": [-0.86, -2.87, -2.53], "O163": [1.06, -3.07, 2.29], "O291": [2.99, -0.19, -2.65], "O174": [-2.43, 1.97, 2.95], "O125": [2.51, 2.53, -2.59]}}, "r²SCAN": {"bonds_angstrom": {"Zr135": {"O293": 2.05, "O127": 2.09, "O151": 2.17, "O139": 2.21, "O145": 2.22, "O123": 2.24}, "Zr155": {"O140": 2.04, "O163": 2.05, "O151": 2.11, "O168": 2.11, "O146": 2.2, "O171": 2.27}, "Zr157": {"O174": 2.0, "O149": 2.04, "O145": 2.1, "O171": 2.13, "O161": 2.15, "O167": 2.21}, "Zr129": {"O290": 2.0, "O137": 2.09, "O125": 2.09, "O291": 2.13, "O146": 2.2, "O123": 2.26}}, "distances_across_the_vacancy_angstrom": {"Zr135–Zr155": {"now": 3.54, "clean": 3.42}, "Zr135–Zr157": {"now": 3.6, "clean": 3.43}, "Zr135–Zr129": {"now": 3.59, "clean": 3.47}, "Zr155–Zr129": {"now": 3.67, "clean": 3.49}, "Zr155–Zr157": {"now": 3.66, "clean": 3.52}, "Zr157–Zr129": {"now": 4.46, "clean": 4.22}}, "largest_move_of_a_host_atom_angstrom": {"within 5 Å": 0.15, "beyond": 0.06}}}, "electrons": {"HSE06": {"oxide_edges_nearest_the_defect_in_the_clean_stack_eV": {"valence": -3.55, "conduction": 1.66}, "those_edges_as_the_layer_of_defects_shifts_them_eV": {"valence": -3.56, "conduction": 1.65}, "peaks_that_it_adds_in_that_gap": [{"eV": -0.48, "state": "filled", "states_on_the_near_atoms": 1.7, "mostly_on": ["Zr135", "Zr155", "Zr157", "Zr129"]}], "bader_electrons_gained_by_the_electrode": 0.03, "bader_charges": {"Zr135": 2.21, "Zr155": 2.31, "Zr157": 2.59, "Zr129": 2.58}, "their_changes_from_the_clean_stack": {"Zr135": -0.52, "Zr155": -0.41, "Zr157": -0.14, "Zr129": -0.14}, "spin_on_the_near_atoms_muB": 0.0, "shift_of_the_oxide's_bands_eV_by_distance_from_that_interface": {"5 Å": -0.01, "9 Å": -0.01, "12 Å": -0.01, "15 Å": 0.0, "18 Å": 0.0}}, "LAK": {"oxide_edges_nearest_the_defect_in_the_clean_stack_eV": {"valence": -2.85, "conduction": 1.44}, "those_edges_as_the_layer_of_defects_shifts_them_eV": {"valence": -2.99, "conduction": 1.29}, "peaks_that_it_adds_in_that_gap": [{"eV": -0.84, "state": "filled", "states_on_the_near_atoms": 0.9, "mostly_on": ["Zr135", "Zr155"]}, {"eV": 0.56, "state": "empty", "states_on_the_near_atoms": 0.7, "mostly_on": ["Zr155", "Zr135", "Zr129", "Zr157"]}], "bader_electrons_gained_by_the_electrode": 0.4, "bader_charges": {"Zr135": 2.45, "Zr155": 2.48, "Zr157": 2.63, "Zr129": 2.63}, "their_changes_from_the_clean_stack": {"Zr135": -0.27, "Zr155": -0.23, "Zr157": -0.09, "Zr129": -0.08}, "spin_on_the_near_atoms_muB": 0.87, "shift_of_the_oxide's_bands_eV_by_distance_from_that_interface": {"5 Å": -0.15, "9 Å": -0.15, "12 Å": -0.11, "15 Å": -0.08, "18 Å": -0.04}}, "r²SCAN": {"oxide_edges_nearest_the_defect_in_the_clean_stack_eV": {"valence": -2.74, "conduction": 1.41}, "those_edges_as_the_layer_of_defects_shifts_them_eV": {"valence": -2.89, "conduction": 1.26}, "peaks_that_it_adds_in_that_gap": [{"eV": -0.68, "state": "filled", "states_on_the_near_atoms": 0.9, "mostly_on": ["Zr135", "Zr155"]}, {"eV": 0.55, "state": "empty", "states_on_the_near_atoms": 0.7, "mostly_on": ["Zr155", "Zr135", "Zr129", "Zr157"]}], "bader_electrons_gained_by_the_electrode": 0.38, "bader_charges": {"Zr135": 2.43, "Zr155": 2.46, "Zr157": 2.59, "Zr129": 2.59}, "their_changes_from_the_clean_stack": {"Zr135": -0.26, "Zr155": -0.22, "Zr157": -0.09, "Zr129": -0.08}, "spin_on_the_near_atoms_muB": 0.86, "shift_of_the_oxide's_bands_eV_by_distance_from_that_interface": {"5 Å": -0.15, "9 Å": -0.15, "12 Å": -0.12, "15 Å": -0.08, "18 Å": -0.04}}}, "run_times": ["search of the defect's forms with the learned potential PET-MAD, 5 runs (299 to 301 atoms): 90 to 606 s each on 16 vCPUs (AMD EPYC, Intel Xeon).", "relaxation with r²SCAN, 19 runs (299 to 301 atoms): 106 to 975 s each on 16 vCPUs (AMD EPYC, Intel Xeon).", "single point with r²SCAN, 12 runs (299 to 301 atoms): 220 to 2,462 s each on 32 vCPUs (AMD EPYC, AMD EPYC 9755, Intel Xeon).", "relaxation with r²SCAN, 4 runs (299 atoms): 951 to 3,396 s each on 32 vCPUs (AMD EPYC 9755, Intel Xeon).", "relaxations with a learned potential, and not DFT, 5 runs (299 to 301 atoms): 10 to 33 s each on one shared H100.", "single point with HSE06, 5 runs (299 to 301 atoms): 222 to 459 s each on one H200.", "relaxation with HSE06 (300 atoms): 44 s on one H200.", "single point with HSE06, 2 runs (299 to 300 atoms): 219 to 235 s each on one H100.", "relaxation with HSE06, 3 runs (299 atoms): 1,927 to 5,398 s each on 60 vCPUs (AMD EPYC, Intel Xeon).", "run in the DFT code that needed a larger machine (299 atoms): 1,326 s on 60 vCPUs (Intel Xeon).", "relaxation with HSE06 (299 atoms): 123 s on one H100.", "single point with LAK, 6 runs (299 to 301 atoms): 577 to 2,186 s each on 32 vCPUs (AMD EPYC, AMD EPYC 9755).", "survey of an interstitial's places with the learned potential PET-MAD, 2 runs (301 atoms): 119 to 309 s each on 16 vCPUs (AMD EPYC).", "single point with PBEsol, 5 runs (299 to 301 atoms): 418 to 937 s each on 32 vCPUs (AMD EPYC)."]}